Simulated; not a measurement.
{"formula": "ScMg3Rh4", "space_group": "R-3m", "property": "Bader charges", "method": {"name": "r²SCAN, with Bader's analysis of the density", "program": "our DFT code", "known_error": "In our tests on over 100 crystals, our DFT code's and VASP's mean charges of an element differed by 0.01 e in the median, and by about 0.3 e at most, in perchlorates, where our DFT code's match a calculation with all the electrons."}, "notes": ["Sites are numbered by element in the order of the structure's list, and are given only where an element's atoms differ by 0.05 e or more.", "A Bader charge is not an oxidation state: in a salt it's usually smaller, and in an alloy it also counts how the atoms share the space.", "Our own script averages the atoms' charges, and gives any maximum of the density on a bond between two like atoms of a non-metal or metalloid to those atoms.", "Electrons between the atoms, as in an electride, count as an atom's unless the density has a maximum there."], "structure": {"cell": {"a": 4.412, "c": 21.581}, "sites": [["Sc", "3a", 0, 0, 0], ["Mg", "3b", 0, 0, 0.5], ["Mg", "6c", 0, 0, 0.248], ["Rh", "6c", 0, 0, 0.1247], ["Rh", "6c", 0, 0, 0.3752]], "relaxed_in": "r²SCAN", "starting_structure": "a calculated one from the Alexandria database"}, "values": {"mean_charges_e": {"Sc": 1.56, "Mg": 1.58, "Rh": -1.58}, "charges_of_unlike_sites_e": {"Rh1": -1.63, "Rh2": -1.52}, "mean_basin_volumes_Å3": {"Sc": 9.7, "Mg": 5.2, "Rh": 24.0}}, "ground_state": {"method": "r²SCAN", "program": "our DFT code", "energy_above_hull_meV_per_atom": 0, "magnetic_order": "none"}, "run_times": {"this_property": ["Our DFT code, r²SCAN single point with Bader charges (8 atoms, 864 k-points): 17 s on 4 vCPUs (AMD EPYC)."]}}